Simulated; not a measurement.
{"material": "amorphous La₄₄Ti₂₆Ca₂₄W₆", "nominal_atomic_percent": {"Ca": 24.0, "La": 44.0, "Ti": 26.0, "W": 6.0}, "how_its_cells_were_made": "The learned potential PET-MAD-S 1.6 cooled 6 melts of about 100 atoms (starting temperature 1600 to 1900 K) at 18 to 21 K/ps, with its pressure corrected to DFT's, to 45% of their starting temperature, and then to 300 K in a few ps. VASP, in r²SCAN at one k-point, without spin, then relaxed each glass's atoms and volume at 0 K. So fast a quench leaves more disorder than a real glass has, and the composition may really crystallise or unmix.", "caution": "Some of these results are doubtful; see the notes after them.", "cell": "Number 4 of 6. One cell's values scatter about the glass's.", "atoms_in_the_cell": {"Ca": 24, "La": 44, "Ti": 26, "W": 6}, "structure": {"method": "A learned potential's quench, relaxed in r²SCAN by VASP.", "cubic_cell_side_angstrom": 14.747, "positions_angstrom": {"Ca": [[3.37, 10.96, 10.28], [9.69, 13.12, 0.62], [12.37, 11.27, 5.87], [9.87, 11.29, 9.08], [9.25, 13.51, 6.08], [4.42, 10.64, 5.9], [7.71, 13.68, 12.15], [5.77, 7.24, 5.19], [11.86, 4.98, 5.67], [4.04, 14.56, 11.32], [12.82, 13.83, 8.6], [12.31, 13.92, 3.28], [13.13, 0.68, 0.39], [9.36, 0.58, 9.5], [3.75, 5.01, 2.63], [8.62, 0.65, 3.33], [8.63, 2.77, 6.93], [2.03, 7.64, 4.93], [8.07, 10.28, 5.18], [7.05, 9.07, 8.47], [9.56, 1.73, 14.49], [0.66, 11.11, 3.51], [1.12, 1.28, 9.09], [8.11, 4.12, 3.67]], "La": [[10.78, 10.5, 2.56], [0.2, 14.42, 5.54], [6.37, 13.0, 8.2], [6.79, 12.22, 2.45], [5.97, 5.19, 9.05], [0.17, 4.6, 3.46], [5.42, 0.28, 0.04], [5.27, 3.78, 5.84], [2.0, 12.69, 0.02], [12.17, 2.91, 8.79], [3.58, 13.29, 3.53], [3.76, 7.62, 8.48], [5.23, 1.49, 3.15], [1.01, 7.98, 1.03], [2.19, 4.58, 7.4], [6.76, 6.85, 1.69], [13.19, 8.06, 3.46], [9.83, 7.21, 3.79], [13.47, 11.52, 0.38], [6.82, 3.61, 0.34], [4.21, 9.58, 1.97], [11.64, 3.46, 2.31], [8.58, 6.33, 7.15], [11.78, 1.5, 5.73], [14.62, 4.56, 10.82], [3.44, 3.43, 14.12], [1.15, 1.24, 12.94], [6.81, 2.89, 11.73], [11.29, 12.51, 12.29], [0.99, 10.82, 7.39], [6.65, 10.22, 11.53], [0.39, 12.59, 11.63], [14.21, 6.81, 7.69], [5.44, 1.8, 8.59], [1.12, 8.1, 10.49], [13.55, 10.46, 9.6], [3.39, 4.69, 11.12], [0.26, 4.42, 14.65], [11.09, 8.38, 7.31], [4.93, 11.9, 13.82], [2.51, 2.27, 5.21], [1.47, 1.12, 2.06], [12.4, 1.47, 11.82], [3.49, 13.98, 7.02]], "Ti": [[9.67, 7.28, 10.23], [6.25, 0.63, 6.03], [10.4, 9.83, 14.23], [5.76, 8.75, 14.17], [10.9, 7.19, 13.08], [13.59, 6.83, 13.09], [0.2, 9.46, 13.22], [8.29, 7.88, 13.69], [9.64, 9.57, 11.8], [9.59, 5.49, 0.35], [2.96, 9.34, 13.55], [10.09, 3.04, 11.73], [11.84, 4.37, 13.65], [7.92, 10.81, 13.89], [4.4, 7.76, 11.88], [8.78, 5.32, 12.44], [1.82, 6.86, 12.91], [12.25, 6.25, 0.84], [12.38, 9.44, 12.38], [7.08, 7.0, 11.12], [7.97, 9.46, 1.44], [6.04, 5.91, 13.23], [9.08, 4.55, 9.78], [14.42, 2.96, 6.37], [12.48, 7.46, 10.57], [3.87, 6.96, 14.52]], "W": [[14.03, 2.02, 4.05], [10.06, 7.86, 1.08], [6.08, 13.23, 5.05], [11.27, 5.8, 8.83], [12.8, 8.66, 0.09], [11.55, 5.14, 11.24]]}}, "density": {"method": "The volume that VASP's r²SCAN gave after the learned potential's quench.", "known_error": "Against 31 measured amorphous metals it was 3% high on average, and its root-mean-square error in a change was 9%.", "g_per_cm3": 4.88}, "resistivity": {"method": "Calculated by the Kubo–Greenwood formula, in r²SCAN without spin, by our plane-wave PAW DFT code, at 500 eV on a shifted 3×3×3 mesh. The formula's delta function is broadened to a half-width of 0.1 eV at 1/e of its height. The conductivity is averaged over the axes. The structure is VASP's relaxed one, with no thermal motion, so the temperature enters only by the Fermi function. Spin–orbit coupling, localisation beyond the cell, and a real sample's impurities, voids and surfaces are left out.", "known_error": "It narrowly missed our bar on 93 measured amorphous metals with under 40% of Mn, Fe and Co. It was about 10% low on average, and the root-mean-square error of the logarithm was 26% (32% among films), against 53% for one constant. By a split made afterwards, the 71 that are based on transition metals give 21% against 28%, with 83% of clearly different pairs in the right order, where our bar is 85%. All ten that measure over 300 µΩ cm came out at 0.4 to 0.7 of that. Only one of the 93 held nitrogen, and none was a boride or phosphide of an early transition metal.", "cautions": ["Some of these results are doubtful; see the notes after them."], "at_300_k_microohm_cm": 194.0, "at_other_broadenings_microohm_cm": {"0.05 eV": 198.0, "0.2 eV": 185.0, "0.4 eV": 173.0}, "notes_on_the_results": {"cautions": ["In this cell, the program found no broadening at which the conductivity is level at 300 K.", "Among the checked alloys that were calculated at 100 to 200 µΩ cm, one constant did as well as this method (22%), so a small difference from another such alloy may not be real."]}}, "density_of_states": {"method": "Our sums over the same levels, in r²SCAN without spin, by our plane-wave PAW DFT code, each broadened by exp(−x²/s²) with s = 0.15 eV, and counting both spins.", "known_error": "It wasn't checked against measurements. A measured Sommerfeld coefficient is larger than the bare one, by the electrons' coupling to vibrations and spins.", "at_the_fermi_level_per_ev_and_atom": 1.2}, "notes_on_the_results": {"caution": ["Some or all of this alloy's cells have partly unmixed, into domains about as wide as a cell. So the values can depend on the cell's size, and needn't be a uniform glass's."]}, "run_times": ["r²SCAN ground state and Kubo–Greenwood sums in our DFT code (100 atoms): 460 s on 60 vCPUs (Intel Xeon)."]}